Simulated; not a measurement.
{"formula": "Ni2MnCl6", "space_group": "C2/m", "property": "relaxed structure and formation energy", "method": {"name": "r²SCAN+U+rVV10 (U = 2.4 eV on Ni and 1.7 eV on Mn)", "program": "dft", "known_error": "On oxides and halides with a U in our tests, it missed measured formation enthalpies by 0.03 eV per atom and volumes by 2% on average. Its competing phases and elements may have used any of our builds. Put on one zero, their energies agreed within 0.13 meV per atom in nine of ten, but about one magnetic run in fifty ended in another state."}, "notes": ["A learned potential took the relaxation's first steps, and DFT finished it. No distortion of lower symmetry was looked for, except any that an order of spins or orbitals brings, so the crystal may be unstable against one.", "The hull is built from a list of measured and predicted phases of these elements, in the same method. Most of those were relaxed by a learned potential and then loosely by DFT, which in a few left the potential's cell as it was.", "The energies of the metals with a U, and of O₂, F₂ and Cl₂, each have a shift that is fitted to measured formation enthalpies.", "A label such as Cl1 counts that element's sites, in the structure's order.", "The formation energy is relative to Ni's fitted energy, Mn's fitted energy and Cl₂'s fitted energy.", "Our list of phases has no other structure of this formula, so none was compared.", "Its gap is called direct or indirect in the zone of the magnetic cell, which is twice as large as the crystal's primitive cell and folds its bands.", "In our tests on five chlorides and bromides, the gap in r²SCAN with a U was up to 1.5 eV too narrow.", "r²SCAN+U+rVV10 can choose the wrong magnetic order, or give one to a crystal that really has none."], "values": {"formation_energy_eV_per_atom": -1.228, "energy_above_hull_meV_per_atom": 9, "band_gap_eV": 2.64, "gap_is_direct": false, "least_direct_gap_eV": 2.66, "density_g_per_cm3": 3.39, "volume_Å3_per_atom": 20.94, "magnetic_order": "antiferromagnetic", "kind_of_order_is_decided_in_this_method": true, "net_moment_μB_per_formula_unit": 0.0, "dimensions_of_bonding": 2, "is_polar": false, "nearest_neighbours_Å": {"Ni–Cl": 2.4, "Mn–Cl": 2.51}, "neighbours": {"Ni": "6 Cl (1 at 2.40 and 5 at 2.42 Å) [NiCl₆ octahedron, angles 86 to 94°]", "Mn": "6 Cl (4 at 2.51 and 2 at 2.53 Å) [MnCl₆ octahedron, angles 85 to 95°]", "Cl1": "2 Ni at 2.42 Å and 1 Mn at 2.53 Å", "Cl2": "3 Ni (1 at 2.40 and 2 at 2.42 Å)", "Cl3": "1 Ni at 2.42 Å and 2 Mn at 2.51 Å"}, "shortest_distances_of_other_pairs_Å": {"Ni–Ni": 3.48, "Mn–Mn": 3.53, "Ni–Mn": 3.57}, "lowest_mixture_of_other_formulas": [{"formula": "NiCl2", "space_group": "R-3m", "share_of_atoms": 0.667, "formation_energy_eV_per_atom": -1.039, "structure_is_from": "the Materials Project"}, {"formula": "MnCl2", "space_group": "R-3m", "share_of_atoms": 0.333, "formation_energy_eV_per_atom": -1.635, "structure_is_from": "the Materials Project"}], "energy_above_that_mixture_meV_per_atom": 9}, "structure": {"cell": {"a": 13.111, "b": 3.532, "c": 8.443, "beta": 105.43}, "sites": [["Ni", "4i", 0.3318, 0, 0.6627], ["Mn", "2a", 0, 0, 0], ["Cl", "4i", 0.0382, 0, 0.3105], ["Cl", "4i", 0.2982, 0, 0.3691], ["Cl", "4i", 0.3591, 0, 0.9576]], "relaxed_in": "r²SCAN+U+rVV10 (U = 2.4 eV on Ni and 1.7 eV on Mn)", "before_relaxation": {"source": "a calculated one from the Alexandria database", "space_group": "C2/m", "cell": {"a": 13.678, "b": 3.547, "c": 9.347, "beta": 112.43}, "sites": [["Ni", "4i", 0.3323, 0, 0.6626], ["Mn", "2a", 0, 0, 0], ["Cl", "4i", 0.039, 0, 0.2899], ["Cl", "4i", 0.2961, 0, 0.3914], ["Cl", "4i", 0.3594, 0, 0.9349]]}}, "notes_on_the_results": {"notes": ["Through its 6 Cl, Ni shares edges with 4 Ni and 2 Mn. Through its 6 Cl, Mn shares edges with 4 Ni and 2 Mn.", "The strongest bonds, judged by their lengths, form layers, and the shortest contact between those is Cl–Cl at 3.59 Å.", "Occupations of the d shells' natural orbitals, out of 1 for each spin, with U = 1.7 eV on Mn and 2.4 eV on Ni: Ni, majority 1.00 × 5 and minority 1.00 × 3, 0.18, 0.17; Mn, majority 1.00 × 5 and minority 0.10 × 2, 0.03, 0.02 × 2."]}, "run_times": {"relaxation_and_ground_state": ["The learned potential PET-OMat, first guess at the structure, which DFT may not use (9 atoms): 8 s on 4 vCPUs (AMD EPYC).", "r²SCAN+U+rVV10 single point, 6 runs (9 atoms, spin-polarised): from 7 s (60 k-points, light settings) to 22 s (60 k-points) on 4 vCPUs, summing to 1.7 min.", "r²SCAN+U+rVV10 single point, 17 runs (spin-polarised, light settings): from 5 s (18 atoms, 30 k-points) to 20 s (18 atoms, 72 k-points) on 16 vCPUs, summing to 2.7 min.", "r²SCAN+U+rVV10 relaxation, 6 runs (spin-polarised): from 7 s (9 atoms, 60 k-points, 2 steps) to 27 s (18 atoms, 135 k-points, 2 steps) on 16 vCPUs (Intel Xeon), summing to 1.8 min.", "r²SCAN+U+rVV10 single point with band energies, 3 runs (18 atoms, 135 k-points, spin-polarised): from 16 s (bands at 42 k-points) to 57 s (bands at 64 k-points) on 16 vCPUs, summing to 99 s.", "Together these used 1.7 vCPU-hours."]}}